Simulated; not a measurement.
{"formula": "Tl3La2AcTe6", "space_group": "C2/m", "property": "orbital make-up of the electronic states", "method": {"name": "r²SCAN+rVV10, with Löwdin's projections of the states", "program": "our DFT code", "known_error": "In our tests on 61 crystals, our DFT code and VASP agreed within 0.05 eV on a centre and 1 point on a share nine times in ten, but another choice of orbitals often changes a share by 10 to 60% of itself, and typically moves a centre by 0.1 eV, or by 0.3 for an early metal's d and 0.7 for a metal's p."}, "notes": ["Our DFT code projects the states on free atoms' orbitals, made orthogonal by Löwdin's method, and our own script averages over energy, so counts and shares are approximate.", "A shell's centre is the mean energy of the middle 80% of its filled states, over all its element's atoms, and its marks are the means around their 10% and 90% points. Its count includes its share of the bonds, so a formally empty shell has one too.", "Energies are from the valence-band top, and states are counted down to −12 eV, or −17 for Tl 6s, Tl 6p, La 5d, Ac 6d, Te 5s and Te 5p. A shell may have gaps between its marks, so its centre is a mean and needn't be a level. Weight in a distant band can pull a mark far out, and the centre too.", "The shares of the highest filled and the lowest empty state are means over any states that are degenerate with them. Those within 0.3 eV can differ, since a flatter band nearby can outweigh that state.", "The rest of the states lies in shells that aren't named, such as most elements' outer s, or in no orbital, as between the atoms. Most metals' empty p shells aren't projected on, so their neighbours' counts and shares take in part of that weight.", "The d shells of La and Ac are wide enough to take in part of the neighbours' states, so their weight in the filled states can be too high.", "The f shell of La is empty in the free atom, so its count is mixed in from other states, and its weight in the filled states depends much on the projection.", "The f shell of Ac is empty in the free atom, so its count is mixed in from other states, and its weight in the filled states depends much on the projection.", "r²SCAN puts the empty f levels of La too low, so their share of the lowest empty states can be too high.", "These states are calculated without spin–orbit coupling, which would split Te 5p and Tl 6p.", "The remaining notes are on the crystal's structure and ground state.", "The gap in r²SCAN+rVV10 is typically 20 to 30% too narrow, by our tests."], "structure": {"cell": {"a": 8.113, "b": 14.047, "c": 8.474, "beta": 108.6}, "sites": [["Tl", "2a", 0, 0, 0], ["Tl", "4g", 0, 0.3353, 0], ["La", "4h", 0, 0.167, 0.5], ["Ac", "2d", 0, 0.5, 0.5], ["Te", "4i", 0.2343, 0, 0.7264], ["Te", "8j", 0.2467, 0.3296, 0.7286]], "relaxed_in": "r²SCAN+rVV10", "starting_structure": "a calculated one from the Alexandria database"}, "values": {"filled_shells": {"Tl 6s": {"electrons_per_atom": 1.9, "centre_eV": -4.84, "lower_mark_eV": -5.7, "upper_mark_eV": -1.2}, "Tl 6p": {"electrons_per_atom": 1.0, "centre_eV": null, "lower_mark_eV": null, "upper_mark_eV": -1.6}, "La 5d": {"electrons_per_atom": 1.8, "centre_eV": null, "lower_mark_eV": null, "upper_mark_eV": -1.3}, "La 4f": {"electrons_per_atom": 0.2, "centre_eV": -1.44, "lower_mark_eV": -3.8, "upper_mark_eV": -0.8}, "Ac 6d": {"electrons_per_atom": 1.9, "centre_eV": null, "lower_mark_eV": null, "upper_mark_eV": -1.3}, "Ac 5f": {"electrons_per_atom": 0.4, "centre_eV": -3.0, "lower_mark_eV": -10.4, "upper_mark_eV": -1.0}, "Te 5s": {"electrons_per_atom": 1.7, "centre_eV": -10.49, "lower_mark_eV": -11.1, "upper_mark_eV": -9.6}, "Te 5p": {"electrons_per_atom": 4.5, "centre_eV": -2.03, "lower_mark_eV": -3.6, "upper_mark_eV": -1.1}}, "shares_within_0.3_eV_of_the_valence_band_top_percent": {"Te 5p": 65, "Tl 6s": 20, "La 4f": 6, "Ac 5f": 2, "Tl 6p": 2, "Te 5s": 1, "La 5d": 1, "Ac 6d": 1, "the rest": 1}, "shares_within_0.3_eV_of_the_conduction_band_bottom_percent": {"La 5d": 51, "Ac 6d": 22, "Te 5p": 10, "La 4f": 6, "Tl 6p": 2, "Te 5s": 1, "Ac 5f": 1, "the rest": 8}, "shares_of_the_highest_filled_state_percent": {"Te 5p": 66, "Tl 6s": 22, "La 4f": 8, "Ac 5f": 3, "Te 5s": 1, "the rest": 1}, "shares_of_the_lowest_empty_state_percent": {"La 5d": 55, "Ac 6d": 24, "Te 5p": 10, "Te 5s": 1, "the rest": 10}}, "ground_state": {"method": "r²SCAN+rVV10", "program": "our DFT code", "energy_above_hull_meV_per_atom": 10, "magnetic_order": "none"}, "notes_on_the_results": {"notes": ["Part of Tl 6p lies far down, among the s bands, which pull its lower mark down to −10.5 eV, and can pull its centre too, which comes out at −3.67 eV, so neither is given as a value.", "Part of La 5d lies far down, among the s bands, which pull its lower mark down to −8.9 eV, and can pull its centre too, which comes out at −2.66 eV, so neither is given as a value.", "Part of Ac 6d lies far down, among the s bands, which pull its lower mark down to −10.4 eV, and can pull its centre too, which comes out at −3.13 eV, so neither is given as a value."]}, "run_times": {"this_property": ["Our DFT code, r²SCAN+rVV10 single point with density of states (12 atoms, 48 k-points, 567-point k-mesh for the density of states): 95 s on 16 vCPUs (Intel Xeon)."]}}